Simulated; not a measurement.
{"formula": "PdAu3", "space_group": "Pm-3m", "property": "relaxed structure and ground state", "method": {"name": "revPBE+D3", "program": "dft", "in_general": "The crystal is relaxed with density functional theory in a plane-wave PAW code, using revPBE+D3, with spin. That is revPBE, a GGA functional, with the D3(BJ) correction for dispersion forces. DFT starts from a learned potential's guess (PET-MAD or PET-OMat) where that lies near the starting structure, and from the starting structure too where the guess goes far. A few collinear magnetic orders are tried wherever a moment survives, and the relaxation keeps the starting symmetry unless such an order lowers it. All this is at 0 K, for perfectly ordered crystals, without zero-point energy, spin–orbit coupling or a Hubbard U.", "caveats": ["It usually exists as a random alloy. This is an ordered model of it, of the Cu₃Au type."]}, "structure": {"cell": {"a": 4.021}, "sites": [["Pd", "1a", 0, 0, 0], ["Au", "3c", 0, 0.5, 0.5]], "relaxed_in": "revPBE+D3", "starting_structure": "a calculated one from the Materials Project", "before_relaxation": {"space_group": "Pm-3m", "cell": {"a": 4.071}, "sites": [["Pd", "1a", 0, 0, 0], ["Au", "3c", 0, 0.5, 0.5]]}}, "values": {"volume_Å3_per_atom": 16.25, "density_g_per_cm3": 17.81, "formation_energy_eV_per_atom": -0.08, "band_gap_eV": 0.0, "magnetic_order": "none"}, "notes_on_the_results": {"notes": ["Relaxed PdAu₃: space group Pm-3m, 4 atoms in the primitive cell, 16.25 Å³ per atom, 17.81 g/cm³", "Neighbours: Pd has 12 Au at 2.84 Å [cuboctahedron]. Au has 4 Pd at 2.84 Å and 8 Au at 2.84 Å [cuboctahedron].", "Formation energy: −0.080 eV per atom, from fcc Pd (space group Fm-3m) and fcc Au (space group Fm-3m).", "Magnetism: no moments. No lower state came from starting with parallel spins.", "Band gap (revPBE+D3): none, so it is a metal. The density of states at the Fermi level, averaged over about 0.1 eV, is 0.34 per eV per atom."]}, "run_times": {"this_calculation": ["The learned potential PET-MAD, first guess at the structure, which DFT may not use (4 atoms): 17 s on 4 vCPUs (AMD EPYC).", "revPBE+D3 single point, 4 runs (4 atoms): from 3 s (128 k-points, spin-polarised) to 3 s (500 k-points, spin-polarised, light settings) on 4 vCPUs (AMD EPYC), summing to 12 s.", "revPBE+D3 relaxation, 2 runs (4 atoms, 5 steps): 4 s (9×9×9 k-mesh) and 6 s (3,456 k-points) on 4 vCPUs (AMD EPYC).", "revPBE+D3 single point with band energies (4 atoms, 686 k-points, bands at 140 k-points): 4 s on 4 vCPUs (AMD EPYC).", "s-dftd3, D3 dispersion energies at several volumes (4 atoms): 1 s on 4 vCPUs (Intel Xeon).", "Together these used 2.9 vCPU-minutes."]}}